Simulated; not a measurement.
{"material": "amorphous SiO₂/largely crystalline HfO₂ with an oxide layer of 75% Sn and 25% Sr", "family": "dipole layers between amorphous silica and largely crystalline hafnia", "design": {"dopant": "Sr", "codopant": "Sn", "share": 75}, "added_cations_1e14_per_cm2": {"Sn": 5.44, "Sr": 1.81}, "method": "Learned potentials made this structure. NEP89 quenched the two films, and PET-MAD relaxed them, and then, with every mass set to 25 u, melted the middle of the stack at 5000 K, held it at 3200 K for 4.5 ps, cooled it to 1400 K in 9 ps and then to 100 K, and relaxed it. r²SCAN at 500 eV (PAW, Γ point, dipole correction) then relaxed it for up to 12 steps, towards 0.12 eV/Å. Atoms tagged 0 stayed where the potentials put them, and those tagged 2 moved as one body. The undoped stacks' and crystalline oxides' values were calculated beforehand in the DFT code, with the same PAW files. A threshold shift is the vacuum step of a blank, which is the same stack with a layer of HfO₂, less this stack's.", "check_against_measurements": "This method missed its check: for six elements, differences between mean shifts were 0.32 V off, where 0.25 was allowed and predicting no change gives 0.44. That supports a large change's direction, and not its size. The other quantities are unchecked. No measured shift was compared for Sn. Measured with Sr alone, in other stacks: the most negative of five caps of unknown dose (Kirsch et al., Applied Physics Letters, 2008), whose shifts were 0.25 to 0.6 V in size (Sivasubramani et al., VLSI Symposium 2007).", "limits": "There is no silicon channel, gate metal or fixed charge, and the layer was put at the interface by hand. The potentials have no explicit long-range electrostatics. PET-MAD's energies favour large dipoles more than r²SCAN's do, so it probably exaggerates differences between layers. The slab's free faces can set its gap. The melt's height is fixed by an assumed volume for each oxide, which the added thickness mostly repeats.", "note": "This is one small glass. Its step scatters from glass to glass by 0.6 to 1.2 V, depending on the layer, so only the mean of many is a prediction. A state's shares are as the DFT code divides it among the atoms, and another division would give other shares.", "zero_of_the_shifts": "The blank only adds HfO₂ to HfO₂, which should shift nothing, yet its vacuum step lies 0.26 ± 0.05 V from that of the stack with no layer, for an unknown cause. So the zero of these shifts is unsure by about that much, and those from the blank were mostly more negative than the measured ones.", "threshold_shift_of_all_cells_V": {"mean": -0.288, "standard_error": 0.073, "cells": 123, "mean_from_the_stack_with_no_layer": -0.022}, "r2SCAN": {"vacuum_step_hafnia_less_silica_eV": -2.18, "slab_gap_eV": 3.182, "highest_filled_state_shares": {"O": 0.95, "Si": 0.04, "Hf": 0.0, "Sn": 0.01, "Sr": 0.0}, "lowest_empty_state_shares": {"O": 0.55, "Si": 0.02, "Hf": 0.08, "Sn": 0.35, "Sr": 0.01}, "threshold_shift_V": 0.256, "largest_force_left_eV_per_angstrom": 0.082, "dopants": {"Sn": {"effective_coordination_number": 4.98, "oxygen_bond_angstrom": 2.022, "share_of_its_oxygens_on_Si": 0.37, "share_of_its_oxygens_on_Hf": 0.56}, "Sr": {"effective_coordination_number": 6.12, "oxygen_bond_angstrom": 2.634, "share_of_its_oxygens_on_Si": 0.42, "share_of_its_oxygens_on_Hf": 0.5}}, "Si_O_Si_bridges": 42, "oxygens_on_one_Si": 12, "O_O_bonds": 0}, "structure_from_the_learned_potentials": {"cell_angstrom": [10.5, 10.5, 29.0], "elements": "O O O O O Si O Si O O O O Si O Si O Si O Si O O O O Si O Si Si Si O Si O O O Si O Si Si O Si Si O O Si O O Si O Si O O O O O O O Si Si O O O O Si O O O O O O Si O O Si O O O O Hf O Hf Hf Hf Hf O O O O O O O Hf O O O O O O Hf O Hf Hf O O O O O O Hf O O O O Hf O Hf O O O Hf O Hf O O O O Hf O O O O O Hf Hf Hf O O Hf Hf O O Hf O Hf Hf Hf O O O O Sn O O Sn Sr Sn Sr O O O Sn O Sn O O O Sn O", "tags": "1110100010101001100111111110100100011111110100100011001110100000010000101121112222212122212111212212111121221121212122222211221222121111121121121111111111111111111111", "positions_angstrom": [[3.606, 2.052, 9.735], [2.529, 7.721, 9.835], [6.893, 8.02, 11.796], [7.817, 4.798, 7.897], [10.272, 3.641, 12.097], [1.522, 1.25, 6.147], [5.402, 3.393, 7.64], [4.64, 0.647, 6.278], [3.511, 6.483, 12.039], [2.52, 8.545, 5.327], [3.548, 4.497, 9.624], [1.077, 5.396, 6.627], [4.201, 0.643, 9.308], [9.558, 6.74, 7.859], [8.636, 4.002, 6.741], [9.405, 1.054, 9.12], [2.49, 7.587, 11.457], [3.071, 0.876, 6.033], [10.462, 2.067, 8.5], [2.782, 9.124, 11.99], [1.07, 7.204, 12.11], [7.642, 6.913, 9.559], [5.542, 6.53, 13.535], [9.114, 4.664, 11.608], [7.103, 1.551, 10.455], [10.008, 7.394, 12.455], [4.111, 10.078, 12.109], [1.106, 8.886, 6.044], [7.708, 3.949, 11.926], [4.436, 5.568, 5.645], [0.708, 10.421, 5.584], [0.982, 2.921, 9.529], [4.964, 9.688, 5.644], [10.241, 6.297, 6.439], [1.336, 2.779, 5.541], [7.916, 8.161, 10.55], [4.294, 5.56, 13.162], [7.79, 9.56, 9.756], [2.518, 3.223, 10.083], [8.343, 0.517, 10.226], [4.742, 4.085, 12.686], [9.369, 5.037, 10.038], [2.011, 4.146, 6.173], [9.028, 0.559, 11.72], [1.316, 8.785, 7.671], [4.153, 4.334, 8.125], [1.328, 2.205, 13.845], [5.995, 3.208, 6.116], [0.04, 7.7, 5.661], [4.352, 5.691, 7.266], [9.199, 6.007, 12.52], [9.852, 8.189, 13.867], [7.597, 3.036, 6.01], [9.241, 5.176, 5.772], [2.878, 10.244, 9.115], [0.028, 3.14, 13.621], [6.135, 7.986, 13.206], [9.753, 3.099, 7.482], [6.989, 8.319, 14.532], [5.626, 4.54, 5.251], [3.855, 8.33, 7.566], [4.02, 8.399, 5.936], [4.667, 7.1, 5.2], [5.421, 1.825, 5.512], [1.115, 1.322, 7.692], [4.817, 10.434, 10.684], [2.792, 3.655, 7.527], [5.012, 0.698, 7.862], [2.661, 8.774, 8.588], [3.067, 4.83, 5.131], [2.334, 3.364, 11.654], [8.626, 5.834, 8.827], [4.042, 0.51, 18.22], [4.054, 2.97, 18.012], [2.294, 2.077, 23.867], [2.343, 9.411, 15.814], [4.091, 9.562, 19.623], [9.203, 8.287, 19.866], [7.544, 8.474, 23.44], [2.292, 5.888, 22.345], [0.543, 8.475, 23.443], [0.544, 3.224, 23.442], [7.544, 7.001, 22.052], [9.34, 0.327, 20.201], [0.543, 9.726, 21.858], [2.309, 0.443, 20.198], [0.544, 1.753, 22.053], [5.794, 7.329, 23.866], [0.544, 4.476, 21.86], [5.849, 6.984, 18.334], [9.291, 9.768, 23.814], [7.597, 0.297, 18.241], [4.318, 8.259, 17.77], [5.875, 8.395, 19.787], [9.292, 2.077, 23.866], [0.268, 2.667, 19.146], [4.044, 8.474, 23.444], [7.542, 1.752, 22.052], [5.902, 1.722, 18.531], [5.792, 5.888, 22.344], [6.286, 1.696, 16.552], [2.101, 6.268, 16.504], [2.359, 5.663, 20.169], [7.59, 8.044, 17.576], [2.293, 7.328, 23.869], [7.474, 5.638, 18.247], [5.792, 0.639, 22.342], [9.293, 7.327, 23.868], [5.821, 0.412, 20.182], [2.351, 8.555, 19.361], [4.041, 4.474, 21.861], [0.534, 9.487, 19.635], [7.543, 9.725, 21.856], [2.284, 8.1, 17.227], [4.041, 9.724, 21.859], [0.029, 5.312, 18.183], [2.291, 9.769, 23.817], [2.292, 0.639, 22.343], [0.543, 7.002, 22.053], [9.293, 0.639, 22.341], [5.793, 2.078, 23.867], [5.792, 4.52, 23.819], [3.849, 2.622, 15.186], [2.481, 3.173, 20.01], [7.543, 3.224, 23.443], [4.043, 1.752, 22.054], [9.254, 5.454, 20.227], [4.043, 7.0, 22.056], [7.541, 4.475, 21.859], [2.29, 4.519, 23.819], [9.368, 1.498, 18.343], [9.293, 5.888, 22.344], [7.593, 9.546, 19.755], [9.485, 6.579, 16.257], [9.268, 2.369, 16.593], [2.256, 1.798, 18.601], [4.055, 4.431, 19.632], [9.292, 4.517, 23.816], [9.18, 2.215, 13.896], [8.625, 8.29, 15.55], [5.794, 9.77, 23.816], [0.756, 4.45, 19.831], [9.207, 6.852, 18.389], [4.043, 3.223, 23.444], [6.714, 1.273, 13.874], [0.688, 0.378, 18.152], [5.062, 9.22, 13.133], [1.762, 3.608, 16.992], [3.274, 2.819, 13.279], [9.022, 10.216, 15.619], [5.675, 3.244, 19.933], [3.558, 4.274, 16.326], [0.774, 10.287, 14.132], [7.704, 2.016, 12.328], [4.553, 0.261, 15.423], [3.662, 0.841, 13.01], [5.712, 5.79, 20.146], [9.415, 8.185, 11.172], [0.487, 5.11, 16.279], [7.866, 2.7, 18.999], [7.96, 1.454, 15.448], [3.396, 5.236, 14.503], [0.304, 8.199, 17.944], [4.524, 5.45, 17.762], [7.4, 4.41, 19.823], [0.079, 4.473, 14.52]]}, "structure_after_r2SCAN": {"cell_angstrom": [10.5, 10.5, 29.0], "elements": "O O O O O Si O Si O O O O Si O Si O Si O Si O O O O Si O Si Si Si O Si O O O Si O Si Si O Si Si O O Si O O Si O Si O O O O O O O Si Si O O O O Si O O O O O O Si O O Si O O O O Hf O Hf Hf Hf Hf O O O O O O O Hf O O O O O O Hf O Hf Hf O O O O O O Hf O O O O Hf O Hf O O O Hf O Hf O O O O Hf O O O O O Hf Hf Hf O O Hf Hf O O Hf O Hf Hf Hf O O O O Sn O O Sn Sr Sn Sr O O O Sn O Sn O O O Sn O", "tags": "1110100010101001100111111110100100011111110100100011001110100000010000101121112222212122212111212212111121221121212122222211221222121111121121121111111111111111111111", "positions_angstrom": [[3.609, 2.075, 9.657], [2.554, 7.741, 9.829], [7.09, 8.187, 11.795], [7.817, 4.798, 7.897], [10.492, 3.985, 12.114], [1.522, 1.25, 6.147], [5.402, 3.393, 7.64], [4.64, 0.647, 6.278], [3.666, 6.638, 11.972], [2.52, 8.545, 5.327], [3.535, 4.523, 9.616], [1.077, 5.396, 6.627], [4.194, 0.656, 9.285], [9.558, 6.74, 7.859], [8.636, 4.002, 6.741], [9.394, 1.067, 9.096], [2.566, 7.678, 11.439], [3.071, 0.876, 6.033], [10.462, 2.067, 8.5], [2.832, 9.22, 11.991], [1.16, 7.227, 12.064], [7.651, 6.937, 9.553], [5.735, 6.655, 13.46], [9.221, 4.845, 11.612], [7.137, 1.641, 10.477], [10.102, 7.579, 12.286], [4.176, 10.17, 12.099], [1.106, 8.886, 6.044], [7.861, 4.058, 11.942], [4.436, 5.568, 5.645], [0.708, 10.421, 5.584], [0.973, 2.92, 9.541], [4.964, 9.688, 5.644], [10.241, 6.297, 6.439], [1.336, 2.779, 5.541], [7.996, 8.234, 10.456], [4.48, 5.718, 13.042], [7.762, 9.632, 9.693], [2.526, 3.229, 10.041], [8.334, 0.566, 10.206], [4.876, 4.232, 12.562], [9.429, 5.098, 10.019], [2.011, 4.146, 6.173], [9.076, 0.607, 11.676], [1.316, 8.785, 7.671], [4.153, 4.334, 8.125], [1.517, 2.554, 13.936], [5.995, 3.208, 6.116], [0.04, 7.7, 5.661], [4.352, 5.691, 7.266], [9.21, 6.241, 12.452], [9.978, 8.524, 13.597], [7.597, 3.036, 6.01], [9.241, 5.176, 5.772], [2.879, 10.242, 9.126], [0.216, 3.471, 13.636], [6.288, 8.143, 13.173], [9.753, 3.099, 7.482], [7.111, 8.516, 14.51], [5.626, 4.54, 5.251], [3.855, 8.33, 7.566], [4.02, 8.399, 5.936], [4.667, 7.1, 5.2], [5.421, 1.825, 5.512], [1.115, 1.322, 7.692], [4.852, 10.499, 10.662], [2.792, 3.655, 7.527], [5.012, 0.698, 7.862], [2.661, 8.774, 8.588], [3.067, 4.83, 5.131], [2.417, 3.301, 11.624], [8.626, 5.834, 8.827], [4.504, 1.053, 18.038], [4.521, 3.496, 17.87], [2.761, 2.685, 23.67], [2.699, 9.884, 15.653], [4.553, 10.129, 19.443], [9.622, 8.858, 19.675], [8.01, 9.083, 23.244], [2.759, 6.497, 22.148], [1.01, 9.084, 23.246], [1.01, 3.832, 23.246], [8.011, 7.61, 21.856], [9.786, 0.893, 20.013], [1.01, 10.334, 21.661], [2.775, 1.031, 20.022], [1.011, 2.361, 21.856], [6.261, 7.938, 23.67], [1.011, 5.084, 21.663], [6.281, 7.546, 18.104], [9.758, 10.377, 23.617], [8.04, 0.864, 18.029], [4.77, 8.824, 17.536], [6.328, 8.969, 19.56], [9.759, 2.685, 23.669], [0.739, 3.23, 18.989], [4.511, 9.083, 23.247], [8.009, 2.36, 21.855], [6.353, 2.307, 18.375], [6.259, 6.496, 22.148], [6.674, 2.326, 16.409], [2.485, 6.858, 16.25], [2.822, 6.261, 19.954], [8.007, 8.568, 17.369], [2.76, 7.936, 23.672], [7.916, 6.186, 18.049], [6.259, 1.247, 22.145], [9.76, 7.936, 23.671], [6.294, 0.993, 20.002], [2.83, 9.13, 19.22], [4.508, 5.082, 21.664], [0.993, 10.033, 19.464], [8.009, 10.334, 21.66], [2.722, 8.608, 17.07], [4.508, 10.333, 21.662], [0.447, 5.828, 17.976], [2.758, 10.378, 23.62], [2.759, 1.248, 22.146], [1.01, 7.611, 21.857], [9.76, 1.248, 22.144], [6.26, 2.687, 23.67], [6.259, 5.128, 23.622], [4.15, 2.857, 15.106], [2.944, 3.764, 19.819], [8.01, 3.832, 23.246], [4.51, 2.36, 21.857], [9.718, 6.052, 20.031], [4.51, 7.609, 21.86], [8.008, 5.084, 21.663], [2.757, 5.127, 23.623], [9.834, 2.065, 18.204], [9.76, 6.497, 22.147], [8.036, 10.12, 19.568], [9.95, 7.135, 16.091], [9.691, 2.734, 16.397], [2.69, 2.344, 18.438], [4.502, 5.026, 19.443], [9.759, 5.126, 23.619], [9.389, 2.488, 13.784], [8.873, 8.66, 15.318], [6.26, 10.378, 23.619], [1.226, 5.029, 19.632], [9.661, 7.409, 18.193], [4.51, 3.832, 23.247], [6.961, 1.41, 13.894], [1.145, 0.924, 17.991], [5.163, 9.325, 13.087], [2.215, 4.153, 16.87], [3.443, 2.97, 13.234], [9.339, 10.544, 15.428], [6.144, 3.85, 19.746], [4.043, 4.587, 16.169], [1.085, 10.588, 13.942], [7.861, 2.128, 12.294], [4.951, 0.537, 15.368], [3.745, 0.955, 12.993], [6.158, 6.393, 19.944], [9.557, 8.265, 10.924], [0.955, 5.642, 16.082], [8.344, 3.285, 18.842], [8.299, 1.784, 15.392], [3.568, 5.422, 14.386], [0.79, 8.71, 17.85], [4.958, 5.964, 17.536], [7.858, 5.002, 19.634], [0.205, 4.818, 14.524]]}, "run_times": ["melt and quench of 2 cells with the learned potential PET-MAD, 64 runs (166 atoms): 2,169 to 5,450 s each on 4 vCPUs (AMD EPYC, Intel Xeon).", "r²SCAN relaxation, 127 runs (166 atoms): 110 to 1,096 s each on 16 vCPUs (AMD EPYC, Intel Xeon).", "HSE06 single point, 4 runs (166 atoms): 696 to 1,161 s each on 16 vCPUs (Intel Xeon)."]}